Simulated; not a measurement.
{"formula": "KNaMoF6", "space_group": "P-31c", "property": "orbital make-up of the electronic states", "method": {"name": "r²SCAN+U (U = 2.7 eV on Mo), with Löwdin's projections of the states", "program": "our DFT code", "known_error": "In our tests on eleven compounds of Cr to Ni, VASP's U, which acts on other orbitals than our DFT code's, gave the d states 1 to 9 points more of the valence edge, in one made the lowest empty state another band's, and moved the d states' centre up by up to 0.4 eV and the anion's p down by up to 0.6 in the five where those were compared, while another choice of orbitals often changes a share by 10 to 60% of itself."}, "notes": ["Our DFT code projects the states on free atoms' orbitals, made orthogonal by Löwdin's method, and our own script averages over energy, so counts and shares are approximate.", "A shell's centre is the mean energy of the middle 80% of its filled states, over all its element's atoms, and its marks are the means around their 10% and 90% points. Its count includes its share of the bonds, so a formally empty shell has one too.", "What a shell has below the lowest energy that is counted, as in the 2s bands of N, O and F, is left out, so its count can be short.", "Energies are from the valence-band top, and states are counted down to −12 eV, or −17 for K 3p. A shell may have gaps between its marks, so its centre is a mean and needn't be a level. Weight in a distant band can pull a mark far out, and the centre too.", "The U lowers the filled states of the shell that it acts on and raises the empty ones, so these figures depend on its size.", "The shares of the highest filled and the lowest empty state are means over any states that are degenerate with them. Those within 0.3 eV can differ, since a flatter band nearby can outweigh that state.", "The rest of the states lies in shells that aren't named, such as most elements' outer s, or in no orbital, as between the atoms. Most metals' empty p shells aren't projected on, so their neighbours' counts and shares take in part of that weight.", "The remaining notes are on the crystal's structure and ground state.", "The gap in r²SCAN+U may be too narrow, but a U on Mo or W can also open a gap in a crystal that is really a metal.", "r²SCAN+U can choose the wrong magnetic order, or give one to a crystal that really has none."], "caution": "The crystal's structure or ground state is in some doubt; see the notes after the results.", "structure": {"cell": {"a": 5.704, "c": 10.977}, "sites": [["K", "2b", 0, 0, 0], ["Na", "2c", "1/3", "2/3", 0.25], ["Mo", "2d", "2/3", "1/3", 0.25], ["F", "12i", 0.0441, 0.3888, 0.6479]], "relaxed_in": "r²SCAN+U (U = 2.7 eV on Mo)", "starting_structure": "a calculated one from the Alexandria database"}, "values": {"filled_shells": {"K 3p": {"electrons_per_atom": 6.0, "centre_eV": -11.54, "lower_mark_eV": -11.6, "upper_mark_eV": -11.5}, "Mo 4d": {"electrons_per_atom": 3.4, "centre_eV": -3.85, "lower_mark_eV": -6.0, "upper_mark_eV": 0.0}, "F 2p": {"electrons_per_atom": 5.6, "centre_eV": -4.09, "lower_mark_eV": -5.6, "upper_mark_eV": -3.2}}, "shares_within_0.3_eV_of_the_valence_band_top_percent": {"Mo 4d": 58, "F 2p": 38, "the rest": 3}, "shares_within_0.3_eV_of_the_conduction_band_bottom_percent": {"Mo 4d": 75, "F 2p": 20, "the rest": 4}, "shares_of_the_highest_filled_state_percent": {"Mo 4d": 58, "F 2p": 40, "the rest": 2}, "shares_of_the_lowest_empty_state_percent": {"Mo 4d": 74, "F 2p": 19, "the rest": 7}, "other_spins_edge_below_the_valence_band_top_eV": 3.08, "other_spins_edge_above_the_conduction_band_bottom_eV": 1.07, "top_and_bottom_have_opposite_spins": false}, "ground_state": {"method": "r²SCAN+U", "program": "our DFT code", "energy_above_hull_meV_per_atom": 22, "magnetic_order": "ferromagnetic", "kind_of_order_is_decided_in_this_method": false}, "notes_on_the_results": {"notes": ["The highest energy at which K 3p holds most of the states is −11.50 eV, and the next band begins 5.35 eV above that.", "The remaining notes are on the crystal's structure and ground state.", "The magnetic order is undecided, since the lowest states are too close to rank with confidence.", "The electrons with a U may settle in several states, and this is the lowest that a search found in this cell."]}, "run_times": {"this_property": ["Our DFT code, r²SCAN+U single point with density of states (18 atoms, 75 k-points, 605-point k-mesh for the density of states, spin-polarised): 50 s on 16 vCPUs (Intel Xeon)."]}}